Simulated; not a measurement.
{"material": "amorphous SiO₂/largely crystalline HfO₂ with an oxide layer of 50% Mg and 50% Sr, at 10.9×10¹⁴ cations/cm²", "family": "thinner and thicker dipole layers between amorphous silica and largely crystalline hafnia", "design": {"dopant": "Mg", "codopant": "Sr", "share": 50, "cations": 12}, "added_cations_1e14_per_cm2": {"Mg": 5.44, "Sr": 5.44}, "method": "Learned potentials made this structure. NEP89 quenched the two films, and PET-MAD relaxed them, and then, with every mass set to 25 u, melted the middle of the stack at 5000 K, held it at 3200 K for 4.5 ps, cooled it to 1400 K in 9 ps and then to 100 K, and relaxed it. r²SCAN at 500 eV (PAW, Γ point, dipole correction) then relaxed it for up to 12 steps, towards 0.12 eV/Å. Atoms tagged 0 stayed where the potentials put them, and those tagged 2 moved as one body. The undoped stacks' and crystalline oxides' values were calculated beforehand in the DFT code, with the same PAW files. A threshold shift is the vacuum step of a blank, which is the same stack with a layer of HfO₂, less this stack's. The blank's layer has as many cations as this one. What HSE06 adds to the blank is taken from a blank with eight. No cell was tested for whether bonds still join the silica to the hafnia.", "check_against_measurements": "At this dose the method failed its check. With La, Al and Y, mean shifts from the blank were 0.37 V off, where predicting no shift gives 0.29, though the three came out in the measured order. From the stack with no layer, which wasn't the check's zero, they were 0.20 V off. The measured values were interpolated or scaled from other doses, and the other elements and quantities are unchecked at this one. Measured with Mg alone, in other stacks: −0.2 V (Ritzenthaler et al., ICICDT 2015) and −0.5 V (Sato et al., VLSI Symposium 2008), both at unknown doses. Measured with Sr alone, in other stacks: the most negative of five caps of unknown dose (Kirsch et al., Applied Physics Letters, 2008), whose shifts were 0.25 to 0.6 V in size (Sivasubramani et al., VLSI Symposium 2007).", "limits": "There is no silicon channel, gate metal or fixed charge, and the layer was put at the interface by hand. The potentials have no explicit long-range electrostatics. PET-MAD's energies favour large dipoles more than r²SCAN's do, so it probably exaggerates differences between layers. The slab's free faces can set its gap. The melt's height is fixed by an assumed volume for each oxide, which the added thickness mostly repeats.", "note": "This is one small glass. Its step scatters from glass to glass by 0.6 to 1.2 V, depending on the layer, so only the mean of many is a prediction. A state's shares are as the DFT code divides it among the atoms, and another division would give other shares.", "zero_of_the_shifts": "The blank only adds HfO₂ to HfO₂, which should shift nothing, yet its vacuum step lies 0.41 ± 0.05 V from that of the stack with no layer, for an unknown cause. So the zero of these shifts is unsure by about that much, and those from the blank were mostly more negative than the measured ones.", "threshold_shift_of_all_cells_V": {"mean": -1.234, "standard_error": 0.091, "cells": 128, "mean_from_the_stack_with_no_layer": -0.824}, "r2SCAN": {"vacuum_step_hafnia_less_silica_eV": 0.135, "slab_gap_eV": 3.381, "highest_filled_state_shares": {"O": 0.95, "Si": 0.0, "Hf": 0.04, "Sr": 0.0, "Mg": 0.0}, "lowest_empty_state_shares": {"O": 0.56, "Si": 0.06, "Hf": 0.25, "Sr": 0.09, "Mg": 0.04}, "threshold_shift_V": -2.081, "largest_force_left_eV_per_angstrom": 0.054, "dopants": {"Mg": {"effective_coordination_number": 3.92, "oxygen_bond_angstrom": 1.982, "share_of_its_oxygens_on_Si": 0.57, "share_of_its_oxygens_on_Hf": 0.48}, "Sr": {"effective_coordination_number": 5.16, "oxygen_bond_angstrom": 2.564, "share_of_its_oxygens_on_Si": 0.59, "share_of_its_oxygens_on_Hf": 0.62}}, "Si_O_Si_bridges": 39, "oxygens_on_one_Si": 18, "O_O_bonds": 0}, "structure_from_the_learned_potentials": {"cell_angstrom": [10.5, 10.5, 30.0], "elements": "O O O O O Si O Si O O O O Si O Si O Si O Si O O O O Si O Si Si Si O Si O O O Si O Si Si O Si Si O O Si O O Si O Si O O O O O O O Si Si O O O O Si O O O O O O Si O O Si O O O O Hf O Hf Hf Hf Hf O O O O O O O Hf O O O O O O Hf O Hf Hf O O O O O O Hf O O O O Hf O Hf O O O Hf O Hf O O O O Hf O O O O O Hf Hf Hf O O Hf Hf O O Hf O Hf Hf Hf Sr O O O Sr O O O Sr O Sr Sr Mg Sr Mg O O O Mg O O Mg Mg Mg", "tags": "111010001010100110011111111010010001111111010010001100111010000001000010112111222221212221211121221211112122112121212222221122122212111112112112111111111111111111111111", "positions_angstrom": [[5.792, 9.144, 10.042], [0.682, 9.052, 11.096], [5.238, 6.685, 10.51], [7.817, 4.798, 8.232], [0.989, 7.684, 14.591], [1.522, 1.25, 6.481], [5.402, 3.393, 7.975], [4.64, 0.647, 6.612], [5.84, 2.767, 13.063], [2.52, 8.545, 5.661], [3.806, 4.757, 9.956], [1.077, 5.396, 6.962], [5.723, 0.192, 9.543], [9.558, 6.74, 8.193], [8.636, 4.002, 7.076], [9.641, 0.987, 9.667], [2.023, 9.924, 11.335], [3.071, 0.876, 6.367], [10.462, 2.067, 8.834], [6.126, 0.293, 13.096], [2.745, 9.112, 12.507], [7.746, 7.16, 9.915], [0.064, 2.543, 12.636], [0.927, 8.865, 15.749], [8.576, 4.766, 12.955], [1.166, 2.455, 11.51], [6.128, 1.534, 12.064], [1.106, 8.886, 6.378], [6.509, 7.877, 12.407], [4.436, 5.568, 5.98], [0.708, 10.421, 5.918], [0.714, 2.888, 10.017], [4.964, 9.688, 5.978], [10.241, 6.297, 6.774], [1.336, 2.779, 5.875], [4.115, 4.808, 17.098], [3.697, 6.274, 10.575], [7.259, 0.589, 9.23], [2.101, 4.87, 12.697], [8.293, 0.658, 10.459], [2.695, 7.368, 9.892], [9.36, 5.229, 10.45], [2.011, 4.146, 6.508], [1.858, 0.99, 11.698], [1.316, 8.785, 8.005], [4.153, 4.334, 8.46], [2.098, 4.587, 14.236], [5.995, 3.208, 6.45], [0.04, 7.7, 5.996], [4.352, 5.691, 7.6], [9.133, 0.447, 20.9], [8.423, 9.83, 11.3], [7.597, 3.036, 6.345], [9.241, 5.176, 6.106], [5.226, 1.177, 10.766], [9.547, 5.672, 12.065], [6.38, 7.794, 10.814], [9.753, 3.099, 7.817], [2.857, 10.011, 9.894], [5.626, 4.54, 5.586], [3.855, 8.33, 7.9], [4.02, 8.399, 6.27], [4.667, 7.1, 5.534], [5.421, 1.825, 5.846], [1.115, 1.322, 8.026], [0.915, 2.094, 16.259], [2.792, 3.655, 7.861], [5.012, 0.698, 8.196], [2.661, 8.774, 8.922], [3.067, 4.83, 5.466], [3.217, 5.984, 12.138], [8.626, 5.834, 9.161], [9.599, 8.628, 19.862], [1.983, 8.854, 19.575], [2.284, 2.041, 24.533], [2.235, 5.683, 20.908], [7.785, 4.603, 20.414], [3.16, 0.856, 18.488], [7.534, 8.438, 24.106], [2.282, 5.852, 23.011], [0.533, 8.439, 24.108], [0.534, 3.188, 24.108], [7.534, 6.965, 22.718], [9.443, 3.306, 20.267], [0.533, 9.69, 22.524], [7.059, 7.946, 19.368], [0.534, 1.717, 22.718], [5.784, 7.293, 24.532], [0.534, 4.44, 22.525], [3.921, 9.842, 19.944], [9.281, 9.732, 24.479], [1.701, 3.286, 19.632], [2.338, 0.475, 20.947], [0.561, 7.986, 17.128], [9.282, 2.041, 24.532], [8.328, 1.522, 14.447], [4.034, 8.438, 24.109], [7.532, 1.715, 22.718], [6.777, 9.048, 17.333], [5.783, 5.852, 23.01], [8.106, 5.415, 18.438], [5.773, 0.028, 20.809], [5.941, 5.472, 20.654], [9.286, 5.831, 20.9], [2.283, 7.291, 24.534], [0.534, 5.916, 18.726], [5.782, 0.602, 23.008], [9.283, 7.291, 24.533], [4.382, 1.019, 15.319], [5.003, 9.713, 18.187], [4.031, 4.438, 22.527], [0.63, 10.014, 20.337], [7.533, 9.689, 22.522], [1.78, 2.131, 18.027], [4.031, 9.688, 22.525], [3.487, 5.978, 18.114], [2.281, 9.733, 24.482], [2.282, 0.603, 23.009], [0.534, 6.966, 22.719], [9.283, 0.603, 23.007], [5.783, 2.042, 24.533], [5.782, 4.484, 24.484], [6.659, 10.06, 15.62], [7.715, 0.033, 18.668], [7.533, 3.187, 24.108], [4.033, 1.716, 22.719], [5.451, 4.566, 18.036], [4.033, 6.964, 22.722], [7.531, 4.439, 22.525], [2.28, 4.483, 24.485], [0.547, 4.71, 20.361], [9.283, 5.852, 23.009], [7.561, 9.549, 20.424], [0.236, 0.91, 18.852], [4.314, 5.352, 15.625], [8.858, 1.67, 19.194], [5.47, 6.687, 18.922], [9.283, 4.481, 24.482], [8.443, 8.018, 16.922], [7.31, 3.807, 17.471], [5.784, 9.733, 24.481], [6.302, 1.473, 14.881], [9.516, 7.303, 18.377], [4.033, 3.187, 24.109], [1.573, 5.883, 16.176], [9.461, 7.276, 12.267], [2.453, 9.463, 15.869], [3.106, 3.536, 17.192], [4.032, 3.671, 20.265], [6.532, 3.355, 15.706], [5.785, 7.349, 17.078], [0.709, 5.593, 12.227], [5.946, 5.066, 13.913], [4.262, 7.824, 19.957], [8.332, 9.307, 13.786], [2.396, 2.165, 14.456], [9.712, 1.266, 15.845], [4.474, 9.129, 14.08], [3.768, 10.466, 16.876], [7.701, 1.833, 11.488], [10.29, 9.955, 15.344], [7.094, 2.949, 19.305], [9.435, 8.365, 10.653], [8.764, 2.407, 17.302], [2.39, 3.462, 11.931], [1.074, 7.751, 12.672], [2.403, 6.98, 19.427], [8.75, 2.796, 13.036]]}, "structure_after_r2SCAN": {"cell_angstrom": [10.5, 10.5, 30.0], "elements": "O O O O O Si O Si O O O O Si O Si O Si O Si O O O O Si O Si Si Si O Si O O O Si O Si Si O Si Si O O Si O O Si O Si O O O O O O O Si Si O O O O Si O O O O O O Si O O Si O O O O Hf O Hf Hf Hf Hf O O O O O O O Hf O O O O O O Hf O Hf Hf O O O O O O Hf O O O O Hf O Hf O O O Hf O Hf O O O O Hf O O O O O Hf Hf Hf O O Hf Hf O O Hf O Hf Hf Hf Sr O O O Sr O O O Sr O Sr Sr Mg Sr Mg O O O Mg O O Mg Mg Mg", "tags": "111010001010100110011111111010010001111111010010001100111010000001000010112111222221212221211121221211112122112121212222221122122212111112112112111111111111111111111111", "positions_angstrom": [[5.812, 9.168, 10.058], [0.764, 9.136, 11.064], [5.26, 6.716, 10.436], [7.817, 4.798, 8.232], [1.124, 7.786, 14.487], [1.522, 1.25, 6.481], [5.402, 3.393, 7.975], [4.64, 0.647, 6.612], [5.936, 2.888, 12.936], [2.52, 8.545, 5.661], [3.822, 4.78, 9.946], [1.077, 5.396, 6.962], [5.746, 0.205, 9.53], [9.558, 6.74, 8.193], [8.636, 4.002, 7.076], [9.67, 0.945, 9.619], [2.12, 9.994, 11.301], [3.071, 0.876, 6.367], [10.462, 2.067, 8.834], [6.206, 0.391, 12.992], [2.881, 9.171, 12.432], [7.756, 7.16, 9.893], [0.153, 2.598, 12.612], [1.145, 9.004, 15.609], [8.67, 4.84, 12.939], [1.234, 2.508, 11.474], [6.196, 1.628, 11.971], [1.106, 8.886, 6.378], [6.544, 7.816, 12.385], [4.436, 5.568, 5.98], [0.708, 10.421, 5.918], [0.71, 2.911, 9.995], [4.964, 9.688, 5.978], [10.241, 6.297, 6.774], [1.336, 2.779, 5.875], [4.342, 5.068, 16.878], [3.725, 6.305, 10.544], [7.286, 0.56, 9.18], [2.164, 4.923, 12.65], [8.317, 0.656, 10.414], [2.688, 7.376, 9.879], [9.385, 5.234, 10.431], [2.011, 4.146, 6.508], [1.96, 1.061, 11.642], [1.316, 8.785, 8.005], [4.153, 4.334, 8.46], [2.172, 4.644, 14.18], [5.995, 3.208, 6.45], [0.04, 7.7, 5.996], [4.352, 5.691, 7.6], [9.413, 0.686, 20.675], [8.447, 9.84, 11.269], [7.597, 3.036, 6.345], [9.241, 5.176, 6.106], [5.27, 1.257, 10.695], [9.631, 5.727, 12.022], [6.41, 7.801, 10.792], [9.753, 3.099, 7.817], [2.918, 10.04, 9.838], [5.626, 4.54, 5.586], [3.855, 8.33, 7.9], [4.02, 8.399, 6.27], [4.667, 7.1, 5.534], [5.421, 1.825, 5.846], [1.115, 1.322, 8.026], [1.164, 2.254, 16.086], [2.792, 3.655, 7.861], [5.012, 0.698, 8.196], [2.661, 8.774, 8.922], [3.067, 4.83, 5.466], [3.265, 6.051, 12.104], [8.626, 5.834, 9.161], [9.87, 8.868, 19.658], [2.271, 9.111, 19.34], [2.58, 2.28, 24.305], [2.505, 5.928, 20.677], [8.07, 4.822, 20.2], [3.464, 1.12, 18.315], [7.829, 8.677, 23.878], [2.578, 6.091, 22.783], [0.829, 8.678, 23.881], [0.83, 3.427, 23.88], [7.83, 7.204, 22.49], [9.716, 3.529, 20.05], [0.828, 9.929, 22.296], [7.352, 8.139, 19.172], [0.83, 1.956, 22.491], [6.08, 7.532, 24.304], [0.83, 4.679, 22.298], [4.214, 10.067, 19.804], [9.577, 9.971, 24.252], [1.988, 3.511, 19.431], [2.623, 0.719, 20.727], [0.782, 8.187, 17.005], [9.578, 2.28, 24.304], [8.475, 1.565, 14.328], [4.33, 8.677, 23.882], [7.828, 1.954, 22.49], [7.027, 9.245, 17.177], [6.078, 6.091, 22.782], [8.352, 5.615, 18.196], [6.077, 0.282, 20.599], [6.219, 5.684, 20.429], [9.558, 6.07, 20.657], [2.579, 7.53, 24.307], [0.748, 6.099, 18.5], [6.078, 0.842, 22.78], [9.579, 7.53, 24.306], [4.561, 1.151, 15.236], [5.26, 9.897, 18.035], [4.327, 4.677, 22.299], [0.915, 10.253, 20.113], [7.828, 9.928, 22.295], [2.065, 2.358, 17.832], [4.327, 9.927, 22.297], [3.724, 6.246, 17.878], [2.576, 9.972, 24.255], [2.578, 0.842, 22.781], [0.829, 7.205, 22.492], [9.579, 0.842, 22.779], [6.079, 2.281, 24.305], [6.078, 4.723, 24.257], [6.818, 10.179, 15.448], [7.986, 0.251, 18.456], [7.829, 3.426, 23.881], [4.329, 1.955, 22.492], [5.675, 4.794, 17.812], [4.329, 7.204, 22.494], [7.827, 4.678, 22.298], [2.576, 4.722, 24.258], [0.836, 4.931, 20.15], [9.579, 6.091, 22.782], [7.865, 9.768, 20.214], [0.512, 1.15, 18.639], [4.522, 5.602, 15.392], [9.13, 1.901, 18.976], [5.712, 6.906, 18.74], [9.578, 4.72, 24.254], [8.694, 8.227, 16.708], [7.535, 4.006, 17.265], [6.079, 9.972, 24.254], [6.445, 1.6, 14.759], [9.717, 7.496, 18.213], [4.329, 3.426, 23.882], [1.71, 5.992, 16.095], [9.556, 7.328, 12.2], [2.689, 9.557, 15.692], [3.321, 3.808, 16.971], [4.334, 3.808, 20.073], [6.726, 3.501, 15.524], [6.027, 7.56, 16.89], [0.782, 5.629, 12.144], [6.15, 5.26, 13.726], [4.529, 8.043, 19.789], [8.566, 9.412, 13.813], [2.628, 2.245, 14.312], [9.955, 1.447, 15.672], [4.654, 9.14, 14.029], [3.955, 10.576, 16.761], [7.768, 1.893, 11.377], [10.556, 10.134, 15.173], [7.345, 3.169, 19.095], [9.519, 8.427, 10.616], [9.022, 2.644, 17.086], [2.457, 3.528, 11.859], [1.217, 7.804, 12.59], [2.666, 7.233, 19.211], [8.834, 2.869, 12.952]]}, "run_times": ["melt and quench of 2 cells with the learned potential PET-MAD, 64 runs (168 atoms): 3,238 to 5,884 s each on 4 vCPUs (AMD EPYC, Intel Xeon).", "r²SCAN relaxation, 128 runs (168 atoms): 125 to 979 s each on 16 vCPUs (AMD EPYC, Intel Xeon).", "HSE06 single point, 4 runs (168 atoms): 448 to 914 s each on 16 vCPUs (AMD EPYC, Intel Xeon)."]}